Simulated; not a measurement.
{"formula": "SrYGa3O7", "space_group": "Cmm2", "property": "band gap under pressure", "method": {"name": "r²SCAN, from cells of slightly less and more volume with the shape and atoms relaxed, at 0 K", "program": "dft", "known_error": "In our tests of r²SCAN on nine mostly stiff crystals without moments, the gap's dE/d ln V was on average 1.0 eV from the measured one and its dE/dP 7 meV per GPa, though a soft crystal's error per GPa can be many times that."}, "notes": ["The remaining notes are on the crystal's structure and ground state.", "The gap in r²SCAN is typically 20 to 30% too narrow, by our tests."], "caution": "Some of these results are doubtful; see the notes after them.", "values": {"gap_slope_with_pressure_meV_per_GPa": 21.0, "gap_slope_with_log_volume_eV": -2.21, "least_direct_gap_slope_with_log_volume_eV": -2.21, "hydrostatic_bulk_modulus_GPa": 105}, "structure": {"cell": {"a": 11.073, "b": 11.364, "c": 5.239}, "sites": [["Sr", "4e", 0, 0.1617, 0], ["Y", "4d", 0.341, 0, 0.0263], ["Ga", "4c", 0.25, 0.25, 0.4991], ["Ga", "4d", 0.1512, 0, 0.4743], ["Ga", "4e", 0, 0.3602, 0.5438], ["O", "2a", 0, 0, 0.3374], ["O", "2b", 0, 0.5, 0.7273], ["O", "4d", 0.1614, 0, 0.8153], ["O", "4e", 0, 0.3762, 0.2001], ["O", "8f", 0.1265, 0.2899, 0.7108], ["O", "8f", 0.2239, 0.1216, 0.2901]], "relaxed_in": "r²SCAN", "starting_structure": "a calculated one from the Materials Project"}, "ground_state": {"method": "r²SCAN", "program": "dft", "energy_above_hull_meV_per_atom": 30, "band_gap_eV": 3.92, "magnetic_order": "none"}, "notes_on_the_results": {"notes": ["With 2% less and more volume (steps of 0.02 in ln V), and the shape and atoms relaxed, the pressure changes by +2.19 and −2.01 GPa, which is a bulk modulus of 105 GPa. Each 1% of volume changes a by 0.25%, b by 0.40% and c by 0.34%.", "The r²SCAN gap changes by +41 meV when squeezed and by −47 meV when stretched, so dE/d ln V is −2.21 eV and dE/dP is 21.0 meV per GPa.", "The gap stays direct, so the least direct gap has nearly the same slope.", "Its elastic constants didn't settle whether the structure is mechanically stable, and these results are for it with its symmetry kept."]}, "run_times": {"this_property": ["r²SCAN relaxation in a fixed cell, 6 runs (24 atoms, 128 k-points): from 30 s (2 steps) to 83 s (5 steps) on 16 vCPUs, summing to 5.6 min.", "r²SCAN single point with band energies, 3 runs (24 atoms, 24 k-points, bands at 38 k-points): 18 to 21 s each on 16 vCPUs (Intel Xeon), summing to 60 s.", "Together these used 1.8 vCPU-hours."]}}